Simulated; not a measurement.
{"formula": "Au2O(SeO3)2", "space_group": "Pba2", "property": "point defect", "of": {"defect": "interstitial Au"}, "method": {"name": "HSE06 supercell at one k-point, with the atoms held where r²SCAN+rVV10 left them after a search in PBEsol, and corrected for its size", "program": "VASP 6.6.1, with our DFT code for the band gap and the permittivities, and pydefect 0.10.1 for the correction", "known_error": "This sort of defect wasn't checked systematically, but donors' levels deeper than 0.1 eV were 0.3 eV from measured ones on average, and anion vacancies' 0.5 eV."}, "notes": ["Charges from +3 to −1 were calculated, in a supercell of 88 atoms whose images lie 10.5 Å apart. There, at one mean-value k-point, away from Γ, VASP relaxed 14 defect structures with PBEsol, and then, with r²SCAN+rVV10, the best at each charge that the defect held. A relaxation stops, often at its first step in the second functional, once it is predicted to gain under 4 meV more in the first or 8 meV in the second, and that gain is counted. One that runs out of steps may have up to 50 meV left. The size correction (after Kumagai and Oba) uses a static permittivity of 4.3 to 9.6 by axis.", "Where Au has a partly filled d or f shell, its levels are less sure, since its structures and spins come from semilocal functionals, and a hybrid too can misplace such a shell.", "Each charge's spin was chosen at a k-point that splits degenerate levels, and in PBEsol unless another came close there, so a higher one may be the true one. Only its likeliest places were calculated, so a lower one may have been missed. Only the nearest neighbours are listed, so longer bonds may be left out.", "The remaining notes are on the crystal's structure and ground state.", "In our tests on compounds of Rh, Ir, Pd, Pt or Au with oxygen or a halogen, the gap in r²SCAN+rVV10 was typically 30 to 50% narrower than HSE06's, which may itself be too wide."], "caution": "Some of these results are doubtful; see the notes after them.", "structure": {"cell": {"a": 6.911, "b": 11.419, "c": 3.977}, "sites": [["Au", "4c", 0.1927, 0.0645, 0], ["Se", "4c", 0.1059, 0.3271, 0.2644], ["O", "2a", 0, 0, 0.6879], ["O", "4c", 0.0324, 0.2107, 0.0148], ["O", "4c", 0.1223, 0.6247, 0.3614], ["O", "4c", 0.1587, 0.4173, 0.9298]], "relaxed_in": "r²SCAN+rVV10", "starting_structure": "a calculated one from the Materials Project"}, "values": {"host_band_gap_eV": 3.0, "stable_charges": [2, 1, 0, -1], "transition_levels": [{"charges": "+2/+1", "above_valence_band_eV": 0.39, "below_conduction_band_eV": 2.61}, {"charges": "+1/0", "above_valence_band_eV": 2.28, "below_conduction_band_eV": 0.72}, {"charges": "0/-1", "above_valence_band_eV": 2.99, "below_conduction_band_eV": 0.01}]}, "ground_state": {"method": "r²SCAN+rVV10", "program": "our DFT code", "energy_above_hull_meV_per_atom": 5, "magnetic_order": "none"}, "notes_on_the_results": {"notes": ["VASP then ran HSE06 on five of the defect's structures and on the perfect cell, with the atoms held. Those are the states that were stable in r²SCAN or might become so, with any other spin that lay lowest in PBEsol but that neither of the two could hold, and the hybrid hasn't tested any other charge. The valence-band top is the perfect cell's highest level, moved by r²SCAN's step from its k-point to the true top, and the gap of 3.0 eV is HSE06's by our DFT code. These values leave out spin–orbit coupling, which widens the ground state's gap by 0.03 eV.", "As the Fermi level rises through the gap, the defect's charge goes from +2 to +1, then 0, then −1. (+2/+1) lies 0.39 eV above the valence-band top and 2.61 eV below the conduction-band bottom. (+1/0) lies 2.28 eV above the valence-band top and 0.72 eV below the conduction-band bottom. (0/−1) lies 2.99 eV above the valence-band top and 0.01 eV below the conduction-band bottom.", "Counting from the valence-band top, the study from r²SCAN+rVV10's energies, in the same gap, has (+2/+1) at 0.43 eV; (+1/0) at 2.26 eV; (0/−1) at 2.68 eV.", "At a charge of +2, with one unpaired electron and 44% of the atoms' spin on one Au, it has 4 O at 2.21 to 2.48 Å and 1 Se at 2.51 Å. At a charge of +1, it has 3 O at 2.12 to 2.55 Å. At a charge of 0, with one unpaired electron and 52% of the atoms' spin on one Au, it has 2 O at 2.01 to 2.09 Å. At a charge of −1, it has 2 O at 2.01 to 2.10 Å.", "The level (0/−1) lies so near the conduction-band bottom that the charge −1 may not be stable. HSE06 often makes so wide a gap too narrow, by a few tenths of an eV or, in the widest, by over 2 eV, so levels may lie further from one edge or both than is given, and one just inside the true gap may be missed."]}, "run_times": {"this_property": ["Our DFT code, r²SCAN single point, 2 runs (22 atoms): 20 s (30 k-points) and 49 s (120 k-points) on 4 vCPUs (AMD EPYC).", "Our DFT code, r²SCAN single point with band energies (22 atoms, 30 k-points, bands at 72 k-points): 19 s on 16 vCPUs (AMD EPYC).", "Our DFT code, r²SCAN single point with band energies, 3 runs (22 atoms): from 22 s (30 k-points, bands at 8 k-points) to 32 s (30 k-points, bands at 26 k-points) on 4 vCPUs (AMD EPYC), summing to 81 s.", "Our DFT code, HSE06 single point with band energies (22 atoms, 30 k-points, bands at 2 k-points): 1.9 min on 16 vCPUs (AMD EPYC).", "Our DFT code, r²SCAN DFPT Γ-point phonons, permittivity and Born charges with their ground state (22 atoms, 48 k-points, further k-points of its own for the field's response): 12 min on 4 vCPUs (Intel Xeon Platinum 8124M).", "pydefect, finite-size charge corrections, 20 runs: 2 to 3 s each on 4 vCPUs, summing to 48 s.", "Its runs, timed or not, include those on the perfect crystal, and the semilocal search for the defect's structures."]}}